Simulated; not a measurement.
{"formula": "Tl3MnBr6", "space_group": "P-1", "property": "effective masses", "method": {"name": "r²SCAN+U+rVV10 without spin–orbit coupling or phonons, as the bare bands' conductivity masses, averaged over each edge's carriers at 300 K", "program": "The DFT code and BoltzTraP2 26.3.1", "known_error": "We have no test on magnets, whose masses depend strongly on the functional and the U."}, "notes": ["A carrier's mass is the harmonic mean over directions.", "The distance to the next band is the least at one k-point, among the states within 0.1 eV of the edge.", "The moments are held in their order, which a real crystal may have lost at 300 K. Another order, even of nearly the same energy, can halve or double a heavy mass.", "Values are capped at 50 mₑ. A heavier mass is only rough, and the interpolation's noise can make it far too light.", "These masses can depend strongly on the U, and with the same U two codes differed by a quarter in one of our tests. Real carriers in such a crystal may hop as small polarons, which are left out.", "The remaining notes are on the crystal's structure and ground state.", "In our tests on five chlorides and bromides, the gap in r²SCAN with a U was up to 1.5 eV too narrow.", "r²SCAN+U+rVV10 can choose the wrong magnetic order, or give one to a crystal that really has none."], "caution": "Some of these results are doubtful; see the notes after them.", "structure": {"cell": {"a": 7.138, "b": 13.43, "c": 13.647, "alpha": 73.64, "beta": 88.66, "gamma": 88.65}, "sites": [["Tl", "1a", 0, 0, 0], ["Tl", "1e", 0.5, 0.5, 0], ["Tl", "1f", 0.5, 0, 0.5], ["Tl", "1g", 0, 0.5, 0.5], ["Tl", "2i", 0.0244, 0.1695, 0.5811], ["Tl", "2i", 0.0475, 0.6769, 0.0718], ["Tl", "2i", 0.445, 0.4094, 0.3178], ["Tl", "2i", 0.456, 0.9355, 0.837], ["Mn", "2i", 0.0147, 0.7464, 0.75], ["Mn", "2i", 0.4735, 0.2588, 0.7478], ["Br", "2i", 0.1054, 0.1397, 0.1371], ["Br", "2i", 0.1089, 0.6381, 0.613], ["Br", "2i", 0.1368, 0.4204, 0.1359], ["Br", "2i", 0.1673, 0.1555, 0.8016], ["Br", "2i", 0.1829, 0.9248, 0.614], ["Br", "2i", 0.2007, 0.6311, 0.3263], ["Br", "2i", 0.2954, 0.1676, 0.373], ["Br", "2i", 0.3164, 0.3822, 0.5633], ["Br", "2i", 0.3326, 0.7038, 0.8405], ["Br", "2i", 0.3573, 0.8594, 0.0932], ["Br", "2i", 0.3603, 0.3959, 0.8352], ["Br", "2i", 0.4254, 0.8712, 0.3707]], "relaxed_in": "r²SCAN+U+rVV10 (U = 1.7 eV on Mn)", "starting_structure": "a calculated one from the Alexandria database"}, "values": {"electron_mass_mₑ": 1.3, "electron_masses_by_direction_mₑ": {"at 5° from b": 0.77, "at 7° from a": 1.4, "at 6° from the normal to the ab plane": 3.0}, "electron_density_of_states_mass_mₑ": 1.1, "effective_density_of_conduction_states_at_300_K_per_cm3": 2.8e+19, "distance_to_the_next_conduction_band_of_its_spin_eV": 0.02, "hole_mass_mₑ": 2.4, "hole_masses_by_direction_mₑ": {"at 13° from b": 0.9, "at 13° from the normal to the bc plane": 6.6, "normal to the ab plane": "over 50"}, "hole_density_of_states_mass_mₑ": 3.3, "effective_density_of_valence_states_at_300_K_per_cm3": 1.5e+20, "distance_to_the_next_valence_band_of_its_spin_eV": 0.05}, "ground_state": {"method": "r²SCAN+U+rVV10", "program": "dft", "energy_above_hull_meV_per_atom": 48, "magnetic_order": "antiferromagnetic"}, "notes_on_the_results": {"notes": ["Holes: 0.90 mₑ at 13° from b, 6.56 at 13° from the normal to the bc plane and over 980 normal to the ab plane, with a harmonic mean of 2.37. Their density-of-states mass, with all bands and valleys, is 3.32 mₑ. At the edge's own wavevector, the next band of its spin lies 0.30 eV lower. Among the states within 0.1 eV of the edge, that vertical distance falls to about 0.05 eV.", "The gap of these bands, 0.19 eV, is well under HSE06's, 0.49, but HSE06 can overstate the gaps of such compounds, so either may be the nearer.", "The real crystal may be a metal, without these band edges.", "The magnetic cell is twice as large as the crystal's primitive cell. That folds the bands, so the next band can be the same one, brought from another wavevector.", "The remaining notes are on the crystal's structure and ground state.", "The crystal's relaxation began in space group P2_1/c with 20 atoms in the primitive cell, and didn't keep that symmetry.", "Against the structure on which the magnetic orders were first compared, the lowest one's relaxation strains the crystal by up to 1.9% and shifts atoms by up to 0.46 Å.", "The ground state's band edges weren't searched for again with spin–orbit coupling, so its gap with that may be too wide."]}, "run_times": {"this_property": ["r²SCAN+U+rVV10 single point with band energies, 13 runs (80 atoms, 24 k-points, spin-polarised): from 2.0 min (bands at 1 k-point) to 24 min (bands at 108 k-points) on 16 vCPUs, summing to 2.8 h.", "BoltzTraP2, band interpolation and Boltzmann transport (80 atoms, 16 bands, 394 irreducible k-points): 3 s on 4 vCPUs (AMD EPYC).", "Together these used 44 vCPU-hours."]}}